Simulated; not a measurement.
{"formula": "Ni15AlGe4", "space_group": "P4/mmm", "property": "orbital make-up of the electronic states", "method": {"name": "r²SCAN, with Löwdin's projections of the states", "program": "our DFT code", "known_error": "In our tests on 61 crystals, our DFT code and VASP agreed within 0.05 eV on a centre and 1 point on a share nine times in ten, but another choice of orbitals often changes a share by 10 to 60% of itself, and typically moves a centre by 0.1 eV, or by 0.3 for an early metal's d and 0.7 for a metal's p."}, "notes": ["Our DFT code projects the states on free atoms' orbitals, made orthogonal by Löwdin's method, and our own script averages over energy, so counts and shares are approximate.", "A shell's centre is the mean energy of the middle 80% of its filled states, over all its element's atoms, and its marks are the means around their 10% and 90% points. Its count includes its share of the bonds, so a formally empty shell has one too.", "Energies are from the Fermi level, and states are counted down to −12 eV, or −17 for Al 3p, Ge 4s and Ge 4p. A shell may have gaps between its marks, so its centre is a mean and needn't be a level. Weight in a distant band can pull a mark far out, and the centre too.", "Densities of states are of both spins, and are converged to about 5%, except beside narrow peaks and in dips. Those at the Fermi level are averaged over about 0.1 eV, so beside a steep edge they take in its tail.", "The rest of the states lies in shells that aren't named, such as most elements' outer s, or in no orbital, as between the atoms. Most metals' empty p shells aren't projected on, so their neighbours' counts and shares take in part of that weight."], "caution": "The crystal's structure or ground state is in some doubt; see the notes after the results.", "structure": {"cell": {"a": 3.531, "c": 17.667}, "sites": [["Ni", "1a", 0, 0, 0], ["Ni", "2e", 0, 0.5, 0.5], ["Ni", "2g", 0, 0, 0.2005], ["Ni", "2g", 0, 0, 0.4], ["Ni", "4i", 0, 0.5, 0.0999], ["Ni", "4i", 0, 0.5, 0.2999], ["Al", "1c", 0.5, 0.5, 0], ["Ge", "2h", 0.5, 0.5, 0.1989], ["Ge", "2h", 0.5, 0.5, 0.3998]], "relaxed_in": "r²SCAN", "starting_structure": "a calculated one from the Alexandria database"}, "values": {"filled_shells": {"Ni 3d": {"electrons_per_atom": 8.9, "centre_eV": -2.03, "lower_mark_eV": -4.0, "upper_mark_eV": -0.7}, "Al 3p": {"electrons_per_atom": 2.4, "centre_eV": -4.36, "lower_mark_eV": -7.5, "upper_mark_eV": -1.8}, "Ge 4s": {"electrons_per_atom": 1.5, "centre_eV": -9.79, "lower_mark_eV": -11.8, "upper_mark_eV": -3.2}, "Ge 4p": {"electrons_per_atom": 3.0, "centre_eV": -4.98, "lower_mark_eV": -7.4, "upper_mark_eV": -2.3}}, "states_at_the_fermi_level_per_eV_per_atom": 0.53, "mean_states_per_eV_per_atom_in_ranges_from_the_fermi_level": {"−1.5 to 0 eV": 1.98, "−0.3 to 0 eV": 0.71, "0 to 0.3 eV": 0.4, "0 to 1.5 eV": 0.44}, "shares_at_the_fermi_level_percent": {"Ni 3d": 95, "Ge 4p": 2, "the rest": 2}, "states_at_the_fermi_level_per_eV_per_atom_of_its_element": {"Ni 3d": 0.67, "Al 3p": 0.047, "Ge 4s": 0.006, "Ge 4p": 0.066}}, "ground_state": {"method": "r²SCAN", "program": "our DFT code", "energy_above_hull_meV_per_atom": 0, "magnetic_order": "ferromagnetic", "kind_of_order_is_decided_in_this_method": false}, "notes_on_the_results": {"notes": ["Within 1.5 eV of the Fermi level the density of states, per eV and atom and averaged over about 0.1 eV, is highest (3.30) at −1.30 eV. It stays above half of that from −1.63 to −0.68 eV, which reaches beyond those 1.5 eV. Within 1.5 eV of the Fermi level it is lowest (0.30) at +0.35 eV.", "The remaining notes are on the crystal's structure and ground state.", "The magnetic order is undecided, since the lowest states are too close to rank with confidence. DFT often gives a metal weak moments that the real one lacks, so this one's may not be real."]}, "run_times": {"this_property": ["Our DFT code, r²SCAN single point with density of states (20 atoms, 300 k-points, 1,444-point k-mesh for the density of states, spin-polarised): 3.5 min on 16 vCPUs (Intel Xeon)."]}}